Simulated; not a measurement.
{"formula": "Sc3CrFe8", "space_group": "R3m", "property": "plasma frequency and Fermi velocity", "method": {"name": "r²SCAN", "program": "The DFT code and BoltzTraP2 26.3.1", "known_error": "In our tests on 28 metals, its plasma frequencies missed the measured ones by 13% in the median and were mostly too high, most of all in the magnets Fe and FeSn, at 1.7 and 2.6 times the measured."}, "notes": ["BoltzTraP2 interpolated the bands from 396 irreducible k-points. The sums over the Fermi surface are at 300 K, without spin–orbit coupling. The plasma frequency is Drude's, unscreened. All electrons are taken to have one mean free path λ, which isn't calculated. Correlations that make electrons heavier are left out.", "These are the figures of the magnetic order that is given, and can change much with that order.", "The remaining notes are on the crystal's structure and ground state.", "r²SCAN puts the magnetic metals Cr, Fe and Co too low in energy beside many of their compounds, so one that has been made can seem unstable, most of all where that element is among its competing phases.", "r²SCAN can give a metal moments that are too large, or that the real one lacks, and can choose the wrong order."], "structure": {"cell": {"a": 4.949, "c": 24.188}, "sites": [["Sc", "3a", 0, 0, 0], ["Sc", "3a", 0, 0, 0.1255], ["Sc", "3a", 0, 0, 0.5019], ["Cr", "3a", 0, 0, 0.6259], ["Fe", "3a", 0, 0, 0.3136], ["Fe", "3a", 0, 0, 0.8138], ["Fe", "9b", 0.1663, 0.8337, 0.898], ["Fe", "9b", 0.1661, 0.8339, 0.396]], "relaxed_in": "r²SCAN", "starting_structure": "a calculated one from the Alexandria database"}, "values": {"plasma_frequency_eV": 3.15, "rms_fermi_velocity_1e5_m_per_s": 2.54, "resistivity_times_mean_free_path_1e-16_ohm_m2": 18.6, "lowest_plasma_frequency_eV": 3.05, "highest_plasma_frequency_eV": 3.19, "resistivity_times_mean_free_path_along_best_axis_1e-16_ohm_m2": 17.0, "resistivity_times_mean_free_path_along_worst_axis_1e-16_ohm_m2": 22.6, "spin_polarisation_of_current_percent": 65}, "ground_state": {"method": "r²SCAN", "program": "dft", "energy_above_hull_meV_per_atom": 39, "magnetic_order": "ferrimagnetic"}, "notes_on_the_results": {"notes": ["The plasma frequency is 3.19 eV in the ab plane and 3.05 along c, with a root mean square of 3.15.", "The resistivity times λ is 17.0 × 10⁻¹⁶ Ω m² in the ab plane and 22.6 along c, with a harmonic mean of 18.6.", "The mean plasma frequency is 2.86 eV for the majority spin and 1.31 eV for the minority spin, which add in squares. In these sums the two spins have 0.13 and 0.70 states per eV and atom, with root-mean-square velocities of 5.76 and 1.15 × 10⁵ m/s. With one relaxation time, the current's spin polarisation is 65%, in favour of the majority spin."]}, "run_times": {"this_property": ["r²SCAN single point with band energies, 5 runs (12 atoms, 500 k-points, spin-polarised): from 21 s (bands at 132 k-points) to 85 s (bands at 320 k-points) on 16 vCPUs, summing to 4.4 min.", "BoltzTraP2, band interpolation and Boltzmann transport, 3 runs (12 atoms, 17 bands): from 9 s (396 irreducible k-points) to 10 s (132 irreducible k-points) on 4 vCPUs (Intel Xeon), summing to 29 s.", "Together these used 72 vCPU-minutes."]}}